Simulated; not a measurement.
{"formula": "Ni8Pt2Ge", "space_group": "C2/m", "property": "electric field gradients and quadrupole couplings", "method": {"name": "r²SCAN", "program": "our DFT code", "known_error": "These runs use our DFT code's usual PAW data, as the ground state did."}, "notes": ["The gradients are for atoms at rest. Vzz is the tensor's principal value of largest size. A coupling is the size of eQVzz/h, for the isotope's tabulated quadrupole moment Q (Stone, IAEA, INDC(NDS)-0833, 2021). A site's number counts its element's sites in the structure's order.", "Spin–orbit coupling is left out, which can move the gradients at and beside Pt. In our tests it moved some heavy elements' by next to nothing, and Bi's in Bi₂Se₃ by over half.", "We haven't compared a gradient at Pt with measurement, so the known error doesn't cover it.", "The gradients are those of the magnetic state, whose order, uneven filling of the orbitals or slight distortion can give a site a gradient or an asymmetry that the structure's symmetry forbids. Where it makes a site's atoms differ, the largest is given. An NQR line leaves out the hyperfine field of that order, which would split it.", "The remaining notes are on the crystal's structure and ground state.", "r²SCAN can give a metal moments that are too large, or that the real one lacks, and can choose the wrong order."], "caution": "Some of these results are doubtful; see the notes after them.", "structure": {"cell": {"a": 12.922, "b": 3.627, "c": 5.713, "beta": 106.16}, "sites": [["Ni", "4i", 0.0861, 0, 0.4453], ["Ni", "4i", 0.176, 0, 0.9099], ["Ni", "4i", 0.3675, 0, 0.8268], ["Ni", "4i", 0.4585, 0, 0.2749], ["Pt", "4i", 0.2779, 0, 0.355], ["Ge", "2a", 0, 0, 0]], "relaxed_in": "r²SCAN", "starting_structure": "a calculated one from the Alexandria database"}, "values": {"sites": {"Ni1": {"Vzz_1e21_V_per_m2": -0.88, "asymmetry": 0.93, "isotope": "61Ni", "quadrupole_coupling_size_MHz": 3.44, "highest_NQR_line_MHz": 1.95}, "Ni2": {"Vzz_1e21_V_per_m2": 0.84, "asymmetry": 0.51, "isotope": "61Ni", "quadrupole_coupling_size_MHz": 3.3, "highest_NQR_line_MHz": 1.72}, "Ni3": {"Vzz_1e21_V_per_m2": -0.51, "asymmetry": 0.09, "isotope": "61Ni", "quadrupole_coupling_size_MHz": 1.98, "highest_NQR_line_MHz": 0.992}, "Ni4": {"Vzz_1e21_V_per_m2": 1.33, "asymmetry": 0.12, "isotope": "61Ni", "quadrupole_coupling_size_MHz": 5.2, "highest_NQR_line_MHz": 2.61}, "Pt": {"Vzz_1e21_V_per_m2": 4.11, "asymmetry": 0.89, "Vzz_axis": "at 44° to its shortest bond (to Ni)"}, "Ge": {"Vzz_1e21_V_per_m2": -1.2, "asymmetry": 0.12, "isotope": "73Ge", "quadrupole_coupling_size_MHz": 5.69, "highest_NQR_line_MHz": 0.947}}}, "ground_state": {"method": "r²SCAN", "program": "our DFT code", "energy_above_hull_meV_per_atom": 39, "magnetic_order": "ferromagnetic"}, "notes_on_the_results": {"notes": ["By Löwdin's projections in our DFT code, Pt's d orbitals hold 9.04 electrons, and dxy + dx²−y² − (dxz + dyz)/2 − dz² is 0.00, with z along the axis of Vzz. These counts move charge from anions to cations, so they compare only between sites with like neighbours, and to about 0.03 electron. A positive imbalance makes Vzz more positive, but uneven p orbitals, which aren't counted, often outweigh it.", "The gradient at Pt is what is left of large parts that cancel.", "The gradient at Ni1, Ni2, Ni3 and Ni4 is less sure than the known error says. In our repeats of gradients over 0.3 × 10²¹ V/m² that passed our other checks, our DFT code's and VASP's sizes differed by over a quarter at 17 of 48 sites of Ni, against 4% of the sites of most other elements.", "At Ni1, Ni2, Ni3, Ni4 and Ge, a coarser mesh of k-points may change the gradient by up to a quarter, or by 0.04 × 10²¹ V/m² where it is small.", "Where the asymmetry is near 1, Vzz's sign and axis say little."]}, "run_times": {"this_property": ["Our DFT code, r²SCAN single point with electric field gradients (11 atoms, 1,617 k-points, spin-polarised): 3.3 min on 16 vCPUs (Intel Xeon).", "Our DFT code, r²SCAN single point with electric field gradients on a coarser k-mesh as a check (11 atoms, 800 k-points, spin-polarised): 69 s on 16 vCPUs (Intel Xeon).", "Our DFT code, r²SCAN single point (11 atoms, 768 k-points, spin-polarised): 2.5 min on 16 vCPUs (AMD EPYC).", "Together these used 1.9 vCPU-hours."]}}